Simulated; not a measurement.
{"formula": "Li4CaCu3F12", "space_group": "Im-3", "property": "refractive index and optical absorption", "method": {"name": "r²SCAN by independent particles, moved to HSE06's gap, without excitons, local fields, phonons or spin–orbit coupling", "program": "dft", "known_error": "We have no test on magnets, and in our tests on 54 other crystals with direct gaps over 1.2 eV, it missed the refractive index measured below the gap by 3% on average."}, "notes": ["The onsets share the error of HSE06's gap. In our tests on 44 magnetic insulators of 3d metals, HSE06 missed the measured gap, mostly an edge of absorption, by 0.7 eV on average, and was usually too wide.", "Coordinates of k are in the reciprocal axes of the conventional cell.", "The remaining notes are on the crystal's structure and ground state.", "r²SCAN can choose the wrong magnetic order, or give one to a crystal that really has none."], "caution": "Some of these results are doubtful; see the notes after them.", "values": {"refractive_index_at_long_wavelengths": 1.49, "electronic_permittivity": 2.23, "refractive_index_at_589_nm": 1.5, "abbe_number": 83, "onset_of_direct_absorption_at_1_per_μm_eV": 5.74, "onset_above_band_gap_eV": 0.21, "onset_of_direct_absorption_at_10_per_μm_eV": 7.72, "direct_absorption_at_589_nm_per_μm": 0, "efficiency_of_an_ideal_solar_cell_0.5_μm_thick_by_direct_absorption_percent": 0.0}, "structure": {"cell": {"a": 7.327}, "sites": [["Li", "8c", 0.25, 0.25, 0.25], ["Ca", "2a", 0, 0, 0], ["Cu", "6b", 0, 0.5, 0.5], ["F", "24g", 0, 0.1722, 0.3062]], "relaxed_in": "r²SCAN", "starting_structure": "a calculated one from the Alexandria database"}, "ground_state": {"method": "r²SCAN", "program": "dft", "energy_above_hull_meV_per_atom": 8, "magnetic_order": "ferromagnetic", "kind_of_order_is_decided_in_this_method": false}, "notes_on_the_results": {"notes": ["Every transition is moved up by 3.33 eV, which makes the least direct gap 5.74 eV, as in HSE06. The band gap in HSE06 is 5.53 eV, and without a phonon or the flip of a spin nothing is absorbed between the two.", "The transition across r²SCAN's least direct gap, at a point near k = (0.29, 0.04, 0.04), is weak: its Kane energy 2|p|²/m is 0.01 eV, as a mean over polarisations. That is summed over the 3 transitions within about 0.03 eV of the lowest. No transition at that point up to 3.0 eV higher has a mean Kane energy of 1 eV.", "Up to 13 eV, the mean ε₂, smoothed by 0.1 eV, has peaks of 1.3 at 7.9 eV, 1.3 at 8.7 eV, 1.3 at 9.1 eV and 0.63 at 10.2 eV.", "The shift exceeds the gap that it corrects, so the strength of the absorption near the edge is uncertain. Where that absorption is strong, the index is uncertain too, even at long wavelengths. In a magnet one shift for all transitions is crude, and those within an ion's own shell, which colour many such crystals, are missing.", "The remaining notes are on the crystal's structure and ground state.", "The magnetic order is undecided, since the lowest states are too close to rank with confidence.", "Without a U, the gap in r²SCAN of a compound with moments on an open d shell can be several times too narrow."]}, "run_times": {"this_property": ["HSE06 single point with band energies (20 atoms, 32 k-points, bands at 1 k-point, spin-polarised): 22 s on 16 vCPUs (Intel Xeon).", "r²SCAN single point with independent-particle optics (20 atoms, 6×6×6 k-mesh, 137 bands, k·p interpolation between the k-points, spin-polarised): 1.8 min on 4 vCPUs (Intel Xeon).", "r²SCAN single point with independent-particle optics (20 atoms, 6×6×6 k-mesh, 1 k-point for the optics, 32 empty bands, spin-polarised): 77 s on 4 vCPUs (Intel Xeon).", "Together these used 18 vCPU-minutes."]}}